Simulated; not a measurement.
{"formula": "La6GeS4", "space_group": "Cmcm", "property": "plasma frequency and Fermi velocity", "method": {"name": "r²SCAN+rVV10", "program": "The DFT code and BoltzTraP2 26.3.1", "known_error": "In our tests on 28 metals, its plasma frequencies missed the measured ones by 13% in the median and were mostly too high, most of all in the magnets Fe and FeSn, at 1.7 and 2.6 times the measured."}, "notes": ["BoltzTraP2 interpolated the bands from 486 irreducible k-points. The sums over the Fermi surface are at 300 K, without spin–orbit coupling. The plasma frequency is Drude's, unscreened. All electrons are taken to have one mean free path λ, which isn't calculated. Correlations that make electrons heavier are left out.", "These are the figures of the magnetic order that is given, and can change much with that order.", "The remaining notes are on the crystal's structure and ground state.", "r²SCAN+rVV10 can give a metal moments that are too large, or that the real one lacks, and can choose the wrong order."], "caution": "The crystal's structure or ground state is in some doubt; see the notes after the results.", "structure": {"cell": {"a": 4.205, "b": 13.616, "c": 21.016}, "sites": [["La", "4a", 0, 0, 0], ["La", "4c", 0, 0.1757, 0.25], ["La", "8f", 0, 0.272, 0.5837], ["La", "8f", 0, 0.4524, 0.1641], ["Ge", "4c", 0, 0.8378, 0.25], ["S", "8f", 0, 0.092, 0.1248], ["S", "8f", 0, 0.3629, 0.0408]], "relaxed_in": "r²SCAN+rVV10", "starting_structure": "a calculated one from the Alexandria database"}, "values": {"plasma_frequency_eV": 2.51, "rms_fermi_velocity_1e5_m_per_s": 3.2, "resistivity_times_mean_free_path_1e-16_ohm_m2": 28.0, "lowest_plasma_frequency_eV": 1.65, "highest_plasma_frequency_eV": 3.03, "resistivity_times_mean_free_path_along_best_axis_1e-16_ohm_m2": 22.2, "resistivity_times_mean_free_path_along_worst_axis_1e-16_ohm_m2": 47.7, "spin_polarisation_of_current_percent": -21}, "ground_state": {"method": "r²SCAN+rVV10", "program": "dft", "energy_above_hull_meV_per_atom": 36, "magnetic_order": "ferromagnetic", "kind_of_order_is_decided_in_this_method": false}, "notes_on_the_results": {"notes": ["The plasma frequency is 3.03 eV along a, 2.65 along b and 1.65 along c, with a root mean square of 2.51.", "The resistivity times λ is 22.2 × 10⁻¹⁶ Ω m² along a, 24.2 along b and 47.7 along c, with a harmonic mean of 28.0.", "The mean plasma frequency is 1.58 eV for the majority spin and 1.95 eV for the minority spin, which add in squares. In these sums the two spins have 0.36 and 0.29 states per eV and atom, with root-mean-square velocities of 2.71 and 3.73 × 10⁵ m/s. With one relaxation time, the current's spin polarisation is 21%, in favour of the minority spin.", "The remaining notes are on the crystal's structure and ground state.", "The magnetic order is undecided, since a rougher run with opposed spins, which are slight within the atomic spheres, ended near or below parallel spins and wasn't followed up."]}, "run_times": {"this_property": ["r²SCAN+rVV10 single point with band energies, 7 runs (22 atoms, 160 k-points, spin-polarised): from 90 s (bands at 44 k-points) to 7.0 min (bands at 320 k-points) on 16 vCPUs, summing to 29 min.", "BoltzTraP2, band interpolation and Boltzmann transport, 4 runs (22 atoms): from 5 s (22 bands, 44 irreducible k-points) to 9 s (22 bands, 486 irreducible k-points) on 4 vCPUs (AMD EPYC), summing to 25 s.", "Together these used 7.7 vCPU-hours."]}}